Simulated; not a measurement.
{"formula": "Sr3Pt4Si2", "space_group": "C2/m", "property": "surface energy and work function", "of": {"face": "(0 1 0)", "termination": "Sr3Pt4Si2, with Sr3Pt4Si2 at 2.11 Å beneath it as cut"}, "method": {"name": "r²SCAN on a slab", "program": "dft", "known_error": "In our r²SCAN tests, work functions were 0.2 eV too low on average and up to 0.7 (37 faces of 16 crystals), and five elements' mean surface energies within 21% of measurement; compounds' are untested."}, "notes": ["The surface stress is rough: in our test on one face of a metal, it went from 0.8 to 1.9 N/m with the mesh and the thickness.", "The cut breaks 16.5 Sr–Pt (3.09 to 3.61 Å), 8.3 Sr–Si (3.30 to 3.44 Å), 4.1 Pt–Pt (2.72 to 2.87 Å) and 4.1 Pt–Si (2.38 Å) bonds per nm², for the two new faces together.", "The slab is bare and stoichiometric. A learned potential (PET-OMat) chose its cut and starting positions, from which r²SCAN relaxed it. A reconstruction may have been missed, and no other thickness was tried.", "The values leave out spin–orbit coupling."], "structure": {"cell": {"a": 11.59, "b": 4.211, "c": 9.014, "beta": 112.09}, "sites": [["Sr", "2a", 0, 0, 0], ["Sr", "4i", 0.3911, 0, 0.3073], ["Pt", "4i", 0.1639, 0, 0.4233], ["Pt", "4i", 0.2782, 0, 0.924], ["Si", "4i", 0.3291, 0, 0.6949]], "relaxed_in": "r²SCAN", "starting_structure": "a calculated one from the Alexandria database", "slab": {"atoms": 45, "thickness_A": 10.5, "surface_cell": {"a": 9.01, "b": 11.59, "gamma": 112.1}}}, "values": {"surface_energy_J_per_m2": 1.18, "work_function_eV": 3.37, "tensile_surface_stress_averaged_over_directions_N_per_m": 0.8, "outer_atoms_move_out_from_slab_middle_A": {"Sr": 0.04, "Pt": -0.17, "Si": -0.04}}, "ground_state": {"method": "r²SCAN", "program": "dft", "energy_above_hull_meV_per_atom": 47, "magnetic_order": "none"}, "run_times": {"this_property": ["The learned potential PET-OMat, first guess at the structure, which DFT may not use (9 atoms): 9 s on 4 vCPUs (AMD EPYC).", "The learned potential PET-OMat, screening and relaxations of candidate slabs, 3 runs (at most 112 atoms): from 32 s (1 face) to 4.3 min (15 faces) on 16 vCPUs (AMD EPYC), summing to 5.4 min.", "r²SCAN relaxation in a fixed cell, 4 runs (cell with vacuum): from 67 s (18 atoms, 81 k-points, 5 steps) to 4.1 min (54 atoms, 20 k-points, 5 steps) on 16 vCPUs (Intel Xeon), summing to 8.1 min.", "r²SCAN single point, 8 runs: from 10 s (9 atoms, 1,014 k-points) to 2.1 min (54 atoms, 42 k-points, cell with vacuum) on 16 vCPUs, summing to 7.9 min.", "Together these used 5.7 vCPU-hours.", "These runs were for 4 cuts of its faces together."]}}